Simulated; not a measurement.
{"material": "amorphous Zr₅₃Si₄₇ oxide", "nominal_atomic_percent": {"O": 66.67, "Si": 15.67, "Zr": 17.67}, "how_its_cells_were_made": "The learned potential PET-MAD-S 1.6 cooled 6 melts of about 102 atoms (starting temperature 4000 to 4300 K) at 88 to 95 K/ps, with its pressure corrected to DFT's, to 45% of their starting temperature, and then to 300 K in a few ps. VASP, in r²SCAN+rVV10 without spin, then relaxed each glass's atoms and volume at 0 K. Springs kept the hot anions from pairing. So fast a quench leaves more disorder than a real glass has, and the composition may really crystallise or unmix.", "cell": "Number 2 of 6. One cell's values scatter about the glass's.", "atoms_in_the_cell": {"O": 68, "Si": 16, "Zr": 18}, "structure": {"method": "A learned potential's quench, last relaxed in r²SCAN+rVV10 by our DFT code.", "cubic_cell_side_angstrom": 10.967, "positions_angstrom": {"O": [[5.21, 2.51, 1.97], [6.04, 6.43, 10.34], [4.98, 7.86, 1.13], [2.22, 4.78, 10.46], [10.77, 4.6, 9.72], [4.9, 4.08, 10.88], [3.44, 3.78, 3.37], [8.26, 3.61, 7.31], [4.16, 3.02, 6.32], [3.47, 2.62, 8.81], [7.15, 7.71, 7.68], [2.53, 7.29, 10.31], [8.07, 10.69, 1.77], [5.36, 8.8, 9.68], [7.82, 3.63, 2.19], [1.63, 2.73, 4.95], [10.49, 9.78, 1.28], [9.6, 10.79, 3.72], [7.64, 6.52, 2.16], [9.53, 7.83, 6.44], [10.17, 1.44, 1.68], [6.85, 0.79, 8.0], [10.42, 7.83, 10.44], [7.58, 8.47, 0.27], [5.88, 3.12, 8.66], [7.36, 1.84, 10.88], [1.68, 1.93, 2.43], [0.7, 8.72, 4.33], [3.59, 1.21, 3.95], [1.0, 2.34, 10.81], [9.57, 1.34, 8.71], [5.51, 10.43, 2.76], [9.13, 6.33, 8.66], [4.32, 10.83, 8.52], [4.09, 5.23, 8.81], [5.16, 0.04, 0.13], [10.61, 10.51, 6.83], [3.1, 0.72, 6.51], [8.7, 3.28, 4.68], [0.28, 3.98, 1.38], [0.99, 5.98, 4.91], [5.35, 5.16, 2.06], [5.53, 0.44, 5.77], [3.42, 7.5, 4.53], [6.26, 8.24, 3.78], [7.91, 9.94, 5.64], [10.04, 4.92, 6.26], [2.51, 8.82, 2.03], [8.74, 8.38, 3.42], [8.51, 9.63, 8.51], [2.37, 9.11, 6.83], [7.8, 6.25, 4.82], [1.15, 1.3, 7.98], [9.01, 5.88, 0.38], [2.82, 6.13, 2.09], [2.85, 9.93, 10.26], [0.28, 7.32, 1.79], [0.7, 9.48, 9.17], [6.08, 3.69, 4.13], [7.24, 1.4, 3.49], [6.23, 5.47, 7.04], [3.4, 6.94, 7.16], [1.52, 4.62, 7.22], [5.08, 8.58, 6.69], [3.77, 9.74, 4.82], [8.09, 4.2, 9.97], [10.36, 2.2, 6.37], [0.61, 6.83, 7.57]], "Si": [[6.12, 7.96, 10.92], [10.56, 1.03, 7.51], [4.53, 3.73, 9.35], [9.3, 5.29, 9.86], [4.43, 10.16, 10.0], [9.67, 10.92, 2.08], [0.87, 3.98, 10.8], [9.33, 3.41, 6.15], [4.01, 0.31, 5.2], [0.53, 5.67, 6.39], [7.53, 7.24, 3.61], [0.5, 2.33, 1.43], [2.57, 2.44, 3.68], [4.99, 3.8, 2.92], [3.57, 8.33, 6.0], [7.48, 2.99, 3.67]], "Zr": [[10.08, 9.34, 5.17], [10.01, 8.43, 8.46], [2.2, 6.15, 8.66], [6.9, 9.77, 7.32], [1.55, 7.17, 3.37], [7.32, 10.27, 3.74], [1.24, 8.7, 0.27], [7.84, 2.28, 9.04], [8.1, 6.12, 6.78], [7.13, 4.88, 0.86], [5.34, 6.83, 7.98], [4.32, 8.78, 2.95], [5.03, 1.63, 7.48], [3.88, 5.9, 0.57], [2.3, 2.76, 6.81], [6.34, 1.03, 1.38], [2.18, 10.46, 8.2], [9.3, 7.78, 1.22]]}}, "density": {"method": "The volume that VASP's r²SCAN+rVV10 gave after the learned potential's quench.", "known_error": "It was 4% from the measured density (root mean square) in 45 oxide glasses and dense films.", "g_per_cm3": 4.0}, "thermal_conductivity": {"method": "Calculated by the harmonic theory of Allen and Feldman, in r²SCAN+rVV10 without spin, by our plane-wave PAW DFT code. That relaxed the cell's atoms again at its volume, to 0.003 eV/Å, and found its force constants by perturbation theory, at 500 eV and Γ. They were interpolated to 4×4×4 wavevectors, with the long-ranged forces of the Born charges. A mode's diffusivity sums its couplings to the others by the heat flux, and we gave that sum's delta function a Gaussian's standard deviation of 1.3 meV, which is four spacings of the lower half of the modes. The modes have Bose–Einstein statistics, and the structure is frozen at every temperature. Anharmonicity, the long free paths of sound waves, any electrons' heat and a film's interfaces are left out.", "known_error": "It usually reads low, and it failed its check on films. For about 55 bulk oxide glasses at room temperature, it gave a median 0.8 of the measured value, and 0.65 to 1.1 for eight in ten. About a quarter of those were measured as diffusivities, which we multiplied by our own heat capacities. For 19 oxide and nitride films the median was 0.8 too, but that range was 0.5 to 1.6, and it predicted the changes between one laboratory's films no better than assuming none. In–Zn and In–Ga–Zn oxides read 0.45 to 0.75, and no oxide of Hf or Zr could be checked. Other temperatures are nearly unchecked, and the cold values can be much lower still, as Si₃N₄'s was at 100 K.", "at_300_k_w_per_m_k": 0.851, "along_x_y_and_z_at_300_k_w_per_m_k": [0.914, 0.774, 0.866], "by_temperature_w_per_m_k": {"100 K": 0.433, "150 K": 0.599, "200 K": 0.713, "250 K": 0.793, "300 K": 0.851, "400 K": 0.927, "500 K": 0.972, "600 K": 1.0}}, "dielectric_response": {"method": "Perturbation theory in r²SCAN+rVV10 by our DFT code, on a shifted 2×2×2 mesh, with the ions' part from the harmonic modes at Γ. One soft mode can dominate that part in a cell.", "known_error": "These weren't themselves checked against measurements. In 356 oxide cells both constants were a median 2% above those of a method in VASP, whose static constant erred by about 25% against measured oxides. That one was 1.6 to 1.8 times too high for five of nine films with much La or Zr, and only 0.4 to 0.6 of the four highest measured constants, those of Nb₂O₅, SrTa₂O₆, LaLuO₃ and a bismuth borate.", "electronic_dielectric_constant": 3.46, "static_dielectric_constant": 12.6, "mean_born_charges_e": {"O": -2.11, "Si": 3.46, "Zr": 4.88}}, "run_times": ["r²SCAN+rVV10 relaxation, perturbation theory with a field and Allen–Feldman sums in our DFT code (102 atoms): 431 s on 16 vCPUs (AMD EPYC)."]}